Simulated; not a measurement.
{"formula": "Gd3NbO7", "space_group": "Cmcm", "property": "surface energy and band edges", "of": {"face": "(1 1 0)", "terminations": ["half a plane of O, with 2 O at 0.30 Å and Gd at 0.89 Å beneath it as cut", "half a plane of O, with 3 O at 1.53 Å beneath it as cut"]}, "method": {"name": "r²SCAN on a slab, with HSE06 for the band edges that are marked so", "program": "dft", "known_error": "Magnets with a gap are untested, and on ten faces of other crystals ionisation energies were on average 0.8 eV too low in r²SCAN and 0.4 eV off in HSE06, and up to 1.7 and 1.1 too low."}, "notes": ["The slab was started in the crystal's magnetic order, and no other was tried at the face.", "The band edges are the crystal's own, and leave out the face's states in the gap, which either side may hold.", "The moments are sizes, for each element's outermost atoms, however deep those lie. Each is within a sphere whose radius is about 0.4 of its atom's shortest bond, so a change in that bond at the face changes the value by that alone.", "The cut leaves half of one plane on each side, and a face that ends in a whole plane can have very different values.", "The cut breaks 16.3 Gd–O (2.23 to 2.64 Å) and 2.0 Nb–O (1.98 Å) bonds per nm², for the two new faces together.", "The slab's two sides differ, so its energy and stress are their means, and any pair of numbers is in the order of the terminations.", "The slab's atoms weren't shaken in DFT, so any distortion that orders the orbitals at the face may have been missed. In our tests with a U on six faces whose ions have a choice of orbitals, shaking lowered two surface energies, by 12 and 23%.", "The slab is bare and stoichiometric. A learned potential (PET-OMat, with Tb for Gd) chose its cut and starting positions, from which r²SCAN relaxed it, with its middle held. A reconstruction may have been missed.", "The remaining notes are on the crystal's structure and ground state.", "In a wide-gap oxide of Ti, V, Nb, Ta, Mo or W, the gap in r²SCAN is typically 0 to 15% below the measured edge of absorption, by our tests.", "r²SCAN can choose the wrong magnetic order, or give one to a crystal that really has none."], "caution": "Some of these results are doubtful; see the notes after them.", "structure": {"cell": {"a": 7.479, "b": 10.617, "c": 7.563}, "sites": [["Gd", "4a", 0, 0, 0], ["Gd", "8g", 0.2325, 0.2678, 0.25], ["Nb", "4b", 0, 0.5, 0], ["O", "4c", 0, 0.1365, 0.25], ["O", "4c", 0, 0.4361, 0.25], ["O", "4c", 0, 0.871, 0.25], ["O", "16h", 0.1952, 0.3765, 0.5315]], "relaxed_in": "r²SCAN", "starting_structure": "a calculated one from the Materials Project", "slab": {"atoms": 66, "thickness_A": 18.3, "surface_cell": {"a": 6.49, "b": 7.56, "gamma": 90.0}}}, "values": {"mean_surface_energy_J_per_m2": 1.02, "ionisation_energy_eV": [6.11, 6.8], "electron_affinity_eV": [2.88, 3.58], "ionisation_energy_hse06_eV": [6.85, 7.53], "electron_affinity_hse06_eV": [2.55, 3.22], "filled_surface_states_above_valence_top_eV": 0.4, "mean_tensile_surface_stress_averaged_over_directions_N_per_m": 1.7, "outer_atoms_move_out_from_slab_middle_A": [{"O": -0.18}, {"O": -0.35}], "moment_within_spheres_of_topmost_atoms_μB": [{"Gd": 6.8}, {"Gd": 6.82}], "their_moment_within_spheres_in_the_crystal_μB": [{"Gd": 6.83}, {"Gd": 6.83}]}, "ground_state": {"method": "r²SCAN", "program": "dft", "energy_above_hull_meV_per_atom": 0, "magnetic_order": "antiferromagnetic", "kind_of_order_is_decided_in_this_method": false}, "notes_on_the_results": {"notes": ["The surface energy isn't converged with thickness, or else the two slabs' spins or orbitals are in different states: a thinner slab gives 1.11 J/m².", "The remaining notes are on the crystal's structure and ground state.", "The magnetic order is undecided, since the lowest states are too close to rank with confidence.", "The gap depends on the order: in r²SCAN and on the same k-points, another state, with a net moment of 7.0 μB per formula unit, has a gap that is 0.19 eV narrower."]}, "run_times": {"this_property": ["The learned potential PET-OMat, first guess at the structure, which DFT may not use (22 atoms): 13 s on 4 vCPUs (AMD EPYC).", "The learned potential PET-OMat, screening and relaxations of candidate slabs, 4 runs: from 2.2 min (at most 200 atoms, 1 face) to 8.3 min (at most 96 atoms, 13 faces) on 16 vCPUs (Intel Xeon), summing to 17 min.", "r²SCAN relaxation in a fixed cell, 6 runs (spin-polarised, cell with vacuum): from 5.7 min (44 atoms, 9 k-points, 6 steps) to 3.8 h (132 atoms, 6 k-points, 9 steps) on 16 vCPUs (AMD EPYC), summing to 5.3 h.", "r²SCAN single point, 14 runs (spin-polarised): from 24 s (22 atoms, 48 k-points) to 79 min (132 atoms, 6 k-points, cell with vacuum) on 16 vCPUs, summing to 1.9 h.", "r²SCAN single point with band energies, 3 runs (spin-polarised, cell with vacuum): from 10 min (66 atoms, 16 k-points, bands at 20 k-points) to 1.9 h (132 atoms, 6 k-points, bands at 14 k-points) on 16 vCPUs (AMD EPYC), summing to 2.3 h.", "r²SCAN single point with band energies, 2 runs (22 atoms, bands at 1 k-point, spin-polarised): 1.8 min (3×3×3 k-mesh) and 1.9 min (36 k-points) on 4 vCPUs (AMD EPYC).", "HSE06 single point with band energies (22 atoms, 3×3×3 k-mesh, bands at 3 k-points, spin-polarised): 9.0 min on 16 vCPUs (AMD EPYC).", "HSE06 single point (88 atoms, 2 k-points, spin-polarised, cell with vacuum): 64 min on 32 vCPUs (AMD EPYC).", "HSE06 single point, 2 runs (44 atoms, 4 k-points, spin-polarised, cell with vacuum): 33 to 48 min each on 16 vCPUs.", "Together these used 215 vCPU-hours.", "These runs were for 3 cuts of its faces together."]}}